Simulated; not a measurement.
{"material": "amorphous Ga₃₉Zn₃₉In₂₂ oxide", "nominal_atomic_percent": {"Ga": 16.92, "In": 9.54, "O": 56.62, "Zn": 16.92}, "how_its_cells_were_made": "The learned potential PET-MAD-S 1.6 cooled 6 melts of about 98 atoms (starting temperature 3300 to 3500 K) at 72 to 76 K/ps, with its pressure corrected to DFT's, to 45% of their starting temperature, and then to 300 K in a few ps. VASP, in r²SCAN+rVV10 without spin, then relaxed each glass's atoms and volume at 0 K. Springs kept the hot anions from pairing. So fast a quench leaves more disorder than a real glass has, and the composition may really crystallise or unmix.", "cell": "Number 1 of 6. One cell's values scatter about the glass's.", "atoms_in_the_cell": {"Ga": 17, "In": 9, "O": 56, "Zn": 17}, "structure": {"method": "A learned potential's quench, last relaxed in r²SCAN+rVV10 by our DFT code.", "cubic_cell_side_angstrom": 10.72, "positions_angstrom": {"Ga": [[1.48, 5.91, 8.5], [6.02, 6.72, 5.22], [3.11, 3.21, 9.03], [10.13, 4.2, 7.45], [5.01, 8.96, 10.5], [2.38, 4.57, 5.63], [8.75, 0.9, 3.09], [9.4, 9.33, 9.04], [3.74, 3.78, 1.49], [5.59, 3.9, 6.73], [10.63, 10.0, 6.31], [4.35, 9.47, 6.04], [0.78, 1.67, 1.77], [0.98, 6.01, 2.8], [4.6, 9.01, 3.02], [7.83, 7.81, 0.39], [10.3, 4.15, 10.68]], "In": [[2.61, 1.35, 6.62], [5.67, 1.09, 8.25], [8.62, 5.29, 5.04], [2.23, 8.95, 8.78], [8.58, 1.84, 6.44], [3.36, 1.51, 3.39], [6.53, 4.43, 10.11], [8.38, 1.88, 10.49], [4.33, 6.38, 7.85]], "O": [[9.45, 2.65, 8.24], [5.96, 10.29, 6.67], [8.0, 8.48, 8.26], [9.66, 3.46, 5.66], [2.34, 7.21, 7.35], [7.55, 4.59, 3.1], [4.31, 0.14, 2.0], [3.99, 8.31, 1.37], [9.5, 8.38, 10.63], [5.15, 7.74, 6.47], [6.65, 9.21, 0.54], [7.32, 6.4, 10.07], [5.33, 6.96, 3.49], [6.56, 2.35, 9.67], [1.47, 0.09, 2.52], [4.23, 7.69, 9.49], [1.63, 7.2, 9.93], [0.01, 5.46, 1.18], [6.57, 2.3, 6.7], [7.89, 7.09, 2.07], [4.07, 4.95, 6.19], [2.11, 10.22, 10.45], [3.05, 5.05, 9.17], [10.2, 2.02, 3.04], [6.23, 9.75, 3.54], [4.21, 2.57, 7.64], [4.13, 0.7, 5.13], [8.84, 10.5, 6.28], [4.79, 3.04, 2.88], [7.6, 1.63, 4.35], [5.92, 5.02, 8.21], [2.12, 5.99, 4.4], [1.8, 2.05, 8.47], [8.48, 3.95, 0.28], [1.17, 4.74, 6.98], [10.69, 5.01, 9.15], [4.83, 10.61, 9.71], [7.58, 1.41, 1.69], [2.21, 2.74, 2.16], [0.24, 9.4, 8.05], [9.17, 9.87, 3.0], [10.15, 5.68, 3.71], [5.13, 5.06, 0.85], [3.06, 10.06, 7.22], [1.05, 7.84, 2.22], [0.44, 8.74, 5.13], [3.74, 2.7, 10.67], [0.01, 2.34, 0.21], [6.57, 5.01, 5.53], [2.24, 2.85, 5.0], [7.7, 7.56, 5.13], [9.34, 0.34, 9.58], [3.49, 8.77, 4.49], [0.63, 0.94, 6.0], [9.03, 5.64, 7.06], [2.72, 5.46, 1.82]], "Zn": [[7.99, 6.54, 8.3], [0.33, 2.44, 4.73], [7.52, 9.04, 6.5], [1.98, 7.72, 5.49], [3.66, 6.23, 3.31], [0.21, 7.33, 0.46], [3.36, 6.46, 0.18], [6.1, 0.67, 5.02], [6.69, 2.91, 3.06], [7.87, 8.53, 3.45], [8.99, 5.34, 2.11], [0.16, 1.39, 9.04], [0.28, 9.37, 3.32], [6.32, 5.83, 2.2], [2.2, 9.29, 1.4], [3.52, 0.78, 0.15], [6.26, 0.04, 1.73]]}}, "density": {"method": "The volume that VASP's r²SCAN+rVV10 gave after the learned potential's quench.", "known_error": "It was 4% from the measured density (root mean square) in 45 oxide glasses and dense films.", "g_per_cm3": 5.7}, "thermal_conductivity": {"method": "Calculated by the harmonic theory of Allen and Feldman, in r²SCAN+rVV10 without spin, by our plane-wave PAW DFT code. That relaxed the cell's atoms again at its volume, to 0.003 eV/Å, and found its force constants by perturbation theory, at 500 eV and Γ. They were interpolated to 4×4×4 wavevectors, with the long-ranged forces of the Born charges. A mode's diffusivity sums its couplings to the others by the heat flux, and we gave that sum's delta function a Gaussian's standard deviation of 1 meV, which is four spacings of the lower half of the modes. The modes have Bose–Einstein statistics, and the structure is frozen at every temperature. Anharmonicity, the long free paths of sound waves, any electrons' heat and a film's interfaces are left out.", "known_error": "It usually reads low, and it failed its check on films. For about 55 bulk oxide glasses at room temperature, it gave a median 0.8 of the measured value, and 0.65 to 1.1 for eight in ten. About a quarter of those were measured as diffusivities, which we multiplied by our own heat capacities. For 19 oxide and nitride films the median was 0.8 too, but that range was 0.5 to 1.6, and it predicted the changes between one laboratory's films no better than assuming none. In–Zn and In–Ga–Zn oxides read 0.45 to 0.75, and no oxide of Hf or Zr could be checked. Other temperatures are nearly unchecked, and the cold values can be much lower still, as Si₃N₄'s was at 100 K.", "at_300_k_w_per_m_k": 0.791, "along_x_y_and_z_at_300_k_w_per_m_k": [0.786, 0.813, 0.775], "by_temperature_w_per_m_k": {"100 K": 0.468, "150 K": 0.602, "200 K": 0.69, "250 K": 0.75, "300 K": 0.791, "400 K": 0.842, "500 K": 0.87, "600 K": 0.887}}, "dielectric_response": {"method": "Perturbation theory in r²SCAN+rVV10 by our DFT code, on a shifted 2×2×2 mesh, with the ions' part from the harmonic modes at Γ. One soft mode can dominate that part in a cell.", "known_error": "These weren't themselves checked against measurements. In 356 oxide cells both constants were a median 2% above those of a method in VASP, whose static constant erred by about 25% against measured oxides. That one was 1.6 to 1.8 times too high for five of nine films with much La or Zr, and only 0.4 to 0.6 of the four highest measured constants, those of Nb₂O₅, SrTa₂O₆, LaLuO₃ and a bismuth borate.", "electronic_dielectric_constant": 3.93, "static_dielectric_constant": 13.7, "mean_born_charges_e": {"Ga": 2.89, "In": 3.23, "O": -2.04, "Zn": 2.11}}, "run_times": ["r²SCAN+rVV10 relaxation, perturbation theory with a field and Allen–Feldman sums in our DFT code (99 atoms): 644 s on 16 vCPUs (AMD EPYC)."]}